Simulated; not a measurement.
{"formula": "Ca2Au7", "space_group": "Cmcm", "property": "plasma frequency and Fermi velocity", "method": {"name": "r²SCAN", "program": "The DFT code and BoltzTraP2 26.3.1", "known_error": "In our tests on 28 metals, its plasma frequencies missed the measured ones by 13% in the median and were mostly too high, most of all in the magnets Fe and FeSn, at 1.7 and 2.6 times the measured."}, "notes": ["BoltzTraP2 interpolated the bands from 1940 irreducible k-points. The sums over the Fermi surface are at 300 K, without spin–orbit coupling. The plasma frequency is Drude's, unscreened. All electrons are taken to have one mean free path λ, which isn't calculated. Correlations that make electrons heavier are left out."], "structure": {"cell": {"a": 9.384, "b": 5.513, "c": 14}, "sites": [["Ca", "8f", 0, 0.1852, 0.1136], ["Au", "4c", 0, 0.6728, 0.25], ["Au", "8g", 0.248, 0.9276, 0.25], ["Au", "16h", 0.1589, 0.3175, 0.573]], "relaxed_in": "r²SCAN", "starting_structure": "a calculated one from the Open Quantum Materials Database"}, "values": {"plasma_frequency_eV": 4.27, "rms_fermi_velocity_1e5_m_per_s": 7.15, "resistivity_times_mean_free_path_1e-16_ohm_m2": 20.3, "lowest_plasma_frequency_eV": 4.17, "highest_plasma_frequency_eV": 4.33, "resistivity_times_mean_free_path_along_best_axis_1e-16_ohm_m2": 20.0, "resistivity_times_mean_free_path_along_worst_axis_1e-16_ohm_m2": 20.6}, "ground_state": {"method": "r²SCAN", "program": "dft", "energy_above_hull_meV_per_atom": 0, "magnetic_order": "none"}, "notes_on_the_results": {"notes": ["The plasma frequency is 4.33 eV along c, 4.31 along a and 4.17 along b, with a root mean square of 4.27. On their own k-mesh, these sums have 0.27 states per eV and atom at the Fermi level.", "The resistivity times λ is 20.0 × 10⁻¹⁶ Ω m² along a, 20.4 along b and 20.6 along c, with a harmonic mean of 20.3."]}, "run_times": {"this_property": ["r²SCAN single point with band energies, 13 runs (18 atoms, 147 k-points): from 40 s (bands at 54 k-points) to 2.7 min (bands at 320 k-points) on 16 vCPUs, summing to 14 min.", "BoltzTraP2, band interpolation and Boltzmann transport, 5 runs (18 atoms): from 3 s (9 bands, 54 irreducible k-points) to 22 s (11 bands, 1,940 irreducible k-points) on 4 vCPUs (AMD EPYC), summing to 48 s.", "Together these used 3.8 vCPU-hours."]}}